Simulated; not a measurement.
{"molecule": "MoOCl(OiPr)", "what": "How chloro(isopropoxo)oxomolybdenum ionises, takes up an electron and breaks into ions, in the gas", "formula": "C3H7ClMoO2", "ligands": {"OiPr": "isopropoxo"}, "about": "Each species is calculated as one molecule in vacuum, in its lowest form found. Molecules are chosen to fill series, and some have never been made.", "series": ["The ions of MoOClX, in the gas", "Ions by the loss of O from MoOClX, in the gas", "Ions by the loss of Cl from MoOClX, in the gas", "Ions by the loss of X from MoOClX, in the gas"], "method": {"program": "PySCF 2.15.1, with density fitting. Our own code converges most of its orbitals, by direct minimisation, moves the atoms, and does some of its sums in a faster order.", "structures": "Relaxed in ωB97X-D3(BJ) and def2-TZVP (def2-SVP on C and H past 12 atoms), with core potentials beyond Kr, and with diffuse s and p functions for an anion. Differences of its forces gave the harmonic vibrations. Hirshfeld's charges and spins rest on spherical, spin-restricted Hartree–Fock atoms in their ground configurations, with fractional fillings.", "search": "A neutral's shapes, conformers and spins were searched with the learned potential OrbMol-v2, and then with DFT. Each ion was relaxed in its likely spins, first in def2-SVP, from the neutral's structure, from forms that the potential proposed and, with up to 8 atoms, from stretched and bent ones. It's the lowest form that any start reached, even if its bonds changed. Other isomers weren't searched for, and may lie lower.", "energies": "Differences of single points on those structures, with all electrons and scalar relativity (X2C), in x2c-TZVPPall with diffuse s, p and d functions (on H, x2c-TZVPall with a diffuse s). Each electronic state is the lowest found in ωB97X-D3(BJ), and the other methods start from it. Open shells are unrestricted, and so is a singlet where that was found to lower it. The main method is ωB97M-V, whose VV10 term is added after convergence, and B2GP-PLYP is a double hybrid. Each species has the spin that is lowest in ωB97M-V, unless all three other functionals put another lower. PBE0, and r²SCAN more so, tend to spread a hole or an extra electron too widely, which makes such ions too stable. An anion counts only if it holds its electron, in ωB97M-V and at its own structure, since the energy of one that doesn't depends on the basis.", "CCSD(T)": "On BHandHLYP's determinant of the same state, in x2c-QZVPPall with diffuse s to f functions (on H, x2c-TZVPPall with diffuse s and p). The empty orbitals are cut to the natural ones with fillings over about 10⁻⁴, and MP2 adds the rest. The valence is correlated, with the outer core of groups 1 to 12 and the filled d shell of groups 13 and 14. It isn't extrapolated to a complete basis.", "shared_terms": "Every method's value includes the same spin–orbit shift, from two-component X2C with Boettger's screening, in a split-valence basis, with 30% exact and 70% non-collinear Slater exchange, whose spin part is scaled where a transition metal's spin would otherwise change. In tests that scaling itself lowered a state by up to 0.14 eV (2% of an ionisation energy), and which states had it isn't recorded. The shift can also miss much of a degenerate level's lowering, which matters most in small radicals of heavy metals. Adiabatic values and thresholds are for 0 K, with the same unscaled zero-point energies. Vertical ones have none. An affinity is positive where the anion lies below the neutral.", "neutrals_whose_search_was_refined_in_PBE0-D3(BJ)_in_dft": ["MoOCl", "OiPr"]}, "checks_against_measurements": ["On 24 measured vertical ionisation energies of transition metals' compounds (d⁰ and d¹⁰ halides and oxides, metallocenes and two carbonyls), ωB97M-V is off by a mean of 0.22 eV (2.3%), which passes the limit of 5% that was set beforehand, as do its trends. It had no case like this one, so this counts as unchecked.", "On 23 measured adiabatic ionisation energies of transition metals' compounds (small oxides, carbonyls, Cp compounds and three monofluorides), ωB97M-V is off by a mean of 0.22 eV (2.9%), which passes the limit of 5% that was set beforehand, as do its trends. It had no case like this one, so this counts as unchecked.", "On 36 measured adiabatic electron affinities of transition metals' compounds (mostly oxides and carbonyls, with only two halides), ωB97M-V is off by a mean of 0.20 eV (9.8%), which passes the limit of 12% that was set beforehand, as do its trends. It had no case like this one, so this counts as unchecked.", "On 14 measured vertical detachment energies (two thirds of them of metal halides' closed-shell anions), ωB97M-V is off by a mean of 0.13 eV (2.7%), but that is too few to judge. It gave no value for 1 more. Its mean signed error is -2.0%, and its largest is 0.22 eV. Its differences between related molecules are 17% off, and 5 of the 5 that are clearly not zero have the right sign. The other methods' mean errors are PBE0-D3(BJ) 11.1% on 14, r²SCAN-D4 15.0% on 14, B2GP-PLYP-D3(BJ) 5.4% on 14, CCSD(T) 1.2% on 14.", "On 16 measured thresholds of dissociative ionisation (of halomethanes, three hydrides and three carbonyls), ωB97M-V is off by a mean of 0.25 eV (2.1%), which passes the limit of 3% that was set beforehand, as do its trends. It had no case like this one, so this counts as unchecked.", "Vertical affinities and the other thresholds have no check of their own."], "check_of_the_search": "120 of these molecules, of up to 25 atoms, were drawn at random and calculated again from other starts, with twice the search. Of 63 main-group ones, 59 kept their ionisation energies and adiabatic affinity within 0.05 eV (about 0.5% of an ionisation energy), and in 1 a value changed by over 0.2 eV or only one search found the ion. Of 57 with a transition metal, 54 kept their ionisation energies and adiabatic affinity within 0.05 eV (about 0.5% of an ionisation energy), and in none a value changed by over 0.2 eV or only one search found the ion.", "check_in_a_second_code": "Psi4 1.11 repeated ωB97M-V's single points for 56 small molecules drawn at random, from its own first guess and with no search for the electronic state. Of 99 adiabatic ionisation energies and affinities, 88 agree within 0.02 eV (about 0.2% of an ionisation energy, or 1% of an affinity), and 9 differ by over 0.1 eV. In 8 of those Psi4's total energies are the higher, as they would be if it stopped in a higher state. The median difference is 0.3 meV. ", "doubts": ["Some of these results are doubtful; see the notes after them."], "ionisation": {"vertical_ionisation_energy": {"eV": {"ωB97M-V": 8.54, "PBE0-D3(BJ)": 8.39, "r²SCAN-D4": 8.09, "B2GP-PLYP-D3(BJ)": 8.13, "CCSD(T)": 8.26}, "agreement": "They agree on its sign, and span 0.45 eV (5% of ωB97M-V's).", "of_which_eV": {"spin–orbit": 0.0}}, "adiabatic_ionisation_energy": {"eV": {"ωB97M-V": 8.09, "PBE0-D3(BJ)": 7.95, "r²SCAN-D4": 7.71, "B2GP-PLYP-D3(BJ)": 7.72, "CCSD(T)": 7.91}, "agreement": "They agree on its sign, and span 0.38 eV (5% of ωB97M-V's).", "of_which_eV": {"zero-point": 0.02, "spin–orbit": 0.0}}, "the_ion's_relaxation_from_the_neutral's_structure_in_ωB97M-V_eV": -0.48, "the_orbital_that_is_emptied_in_ωB97M-V": {"percent_on": {"Mo 4d": 65, "Cl 3p": 16, "O 2p": 15}, "rms_radius_Å": 1.6, "without_that_electron_it_is_a": "doublet"}}, "attachment": {"vertical_electron_affinity": {"eV": {"ωB97M-V": 1.4, "PBE0-D3(BJ)": 1.22, "r²SCAN-D4": 1.17, "B2GP-PLYP-D3(BJ)": 1.28, "CCSD(T)": 1.38}, "agreement": "They agree on its sign, and span 0.23 eV (16% of ωB97M-V's).", "of_which_eV": {"spin–orbit": 0.0}}, "adiabatic_electron_affinity": {"eV": {"ωB97M-V": 1.59, "PBE0-D3(BJ)": 1.38, "r²SCAN-D4": 1.34, "B2GP-PLYP-D3(BJ)": 1.46, "CCSD(T)": 1.57}, "agreement": "They agree on its sign, and span 0.25 eV (16% of ωB97M-V's).", "of_which_eV": {"zero-point": 0.03, "spin–orbit": 0.01}}, "anion's_vertical_detachment_energy": {"eV": {"ωB97M-V": 1.73, "PBE0-D3(BJ)": 1.53, "r²SCAN-D4": 1.46, "B2GP-PLYP-D3(BJ)": 1.58, "CCSD(T)": 1.67}, "agreement": "They agree on its sign, and span 0.27 eV (16% of ωB97M-V's).", "of_which_eV": {"spin–orbit": 0.01}}, "the_ion's_relaxation_from_the_neutral's_structure_in_ωB97M-V_eV": -0.15, "the_extra_electron's_orbital_in_the_relaxed_anion_in_ωB97M-V": {"percent_on": {"Mo 4d": 70, "Mo 5s": 24}, "rms_radius_Å": 1.6, "without_that_electron_it_is_a": "triplet"}}, "breaking": {"a_threshold_is": "The least energy that an electron has to bring, for two parts at rest in their lowest forms. An ion can appear later than that, since no barrier or rate of breaking is calculated, and attachment happens only at the molecule's resonances, which aren't calculated either. A negative threshold means that the step gives out energy. To break a bond into neutrals or an ion pair, an electron usually has to excite the molecule first, which can take several eV more than the energy given. Only the breaks that are listed were calculated, and another, such as one within a ligand or the loss of H2 or HX, may need less.", "breaks": [{"parts": [{"species": "MoCl(OiPr)", "name": "chloro(isopropoxo)molybdenum", "spins": {"MoCl(OiPr)": "quintet", "MoCl(OiPr)⁺": "quartet", "MoCl(OiPr)⁻": "sextet"}, "in_ωB97M-V_eV": {"adiabatic ionisation energy": 7.25, "adiabatic electron affinity": 1.42}}, {"species": "O", "name": "oxygen atom", "spins": {"O": "triplet", "O⁺": "quartet", "O⁻": "doublet"}, "in_ωB97M-V_eV": {"adiabatic ionisation energy": 13.79, "adiabatic electron affinity": 1.47}}], "thresholds": [{"bond dissociation energy at 0 K": "MoOCl(OiPr) → MoCl(OiPr) + O", "eV": {"ωB97M-V": 6.63, "PBE0-D3(BJ)": 6.53, "r²SCAN-D4": 6.85, "B2GP-PLYP-D3(BJ)": 6.96, "CCSD(T)": 6.87}, "agreement": "They agree on its sign, and span 0.43 eV (6% of ωB97M-V's).", "of_which_eV": {"zero-point": -0.09, "spin–orbit": 0.0}}, {"dissociative ionisation": "e⁻ + MoOCl(OiPr) → MoCl(OiPr)⁺ + O + 2 e⁻", "eV": {"ωB97M-V": 13.88, "PBE0-D3(BJ)": 13.72, "r²SCAN-D4": 13.94, "B2GP-PLYP-D3(BJ)": 14.03, "CCSD(T)": 14.01}, "agreement": "They agree on its sign, and span 0.31 eV (2% of ωB97M-V's).", "of_which_eV": {"zero-point": -0.08, "spin–orbit": 0.0}, "dissociation_energy_of_MoOCl(OiPr)⁺_into_these_in_ωB97M-V_eV": 5.79}, {"dissociative ionisation": "e⁻ + MoOCl(OiPr) → MoCl(OiPr) + O⁺ + 2 e⁻", "eV": {"ωB97M-V": 20.42, "PBE0-D3(BJ)": 20.35, "r²SCAN-D4": 20.54, "B2GP-PLYP-D3(BJ)": 20.61, "CCSD(T)": 20.37}, "agreement": "They agree on its sign, and span 0.26 eV (1% of ωB97M-V's).", "of_which_eV": {"zero-point": -0.09, "spin–orbit": 0.0}, "dissociation_energy_of_MoOCl(OiPr)⁺_into_these_in_ωB97M-V_eV": 12.33}, {"dissociative attachment": "e⁻ + MoOCl(OiPr) → MoCl(OiPr)⁻ + O", "eV": {"ωB97M-V": 5.21, "PBE0-D3(BJ)": 5.06, "r²SCAN-D4": 5.43, "B2GP-PLYP-D3(BJ)": 5.56, "CCSD(T)": 5.36}, "agreement": "They agree on its sign, and span 0.50 eV (10% of ωB97M-V's).", "of_which_eV": {"zero-point": -0.15, "spin–orbit": 0.01}, "dissociation_energy_of_MoOCl(OiPr)⁻_into_these_in_ωB97M-V_eV": 6.8}, {"dissociative attachment": "e⁻ + MoOCl(OiPr) → MoCl(OiPr) + O⁻", "eV": {"ωB97M-V": 5.16, "PBE0-D3(BJ)": 5.16, "r²SCAN-D4": 5.36, "B2GP-PLYP-D3(BJ)": 5.59, "CCSD(T)": 5.48}, "agreement": "They agree on its sign, and span 0.43 eV (8% of ωB97M-V's).", "of_which_eV": {"zero-point": -0.09, "spin–orbit": 0.0}, "dissociation_energy_of_MoOCl(OiPr)⁻_into_these_in_ωB97M-V_eV": 6.75}, {"ion pair": "e⁻ + MoOCl(OiPr) → MoCl(OiPr)⁺ + O⁻ + e⁻", "eV": {"ωB97M-V": 12.41, "PBE0-D3(BJ)": 12.36, "r²SCAN-D4": 12.45, "B2GP-PLYP-D3(BJ)": 12.65, "CCSD(T)": 12.62}, "agreement": "They agree on its sign, and span 0.29 eV (2% of ωB97M-V's).", "of_which_eV": {"zero-point": -0.08, "spin–orbit": 0.0}}]}, {"parts": [{"species": "MoO(OiPr)", "name": "isopropoxooxomolybdenum", "spins": {"MoO(OiPr)": "quartet", "MoO(OiPr)⁺": "triplet", "MoO(OiPr)⁻": "triplet"}, "in_ωB97M-V_eV": {"adiabatic ionisation energy": 7.45, "adiabatic electron affinity": 1.05}}, {"species": "Cl", "name": "chlorine atom", "spins": {"Cl": "doublet", "Cl⁺": "triplet", "Cl⁻": "singlet"}, "in_ωB97M-V_eV": {"adiabatic ionisation energy": 12.99, "adiabatic electron affinity": 3.59}}], "thresholds": [{"bond dissociation energy at 0 K": "MoOCl(OiPr) → MoO(OiPr) + Cl", "eV": {"ωB97M-V": 4.37, "PBE0-D3(BJ)": 4.32, "r²SCAN-D4": 4.39, "B2GP-PLYP-D3(BJ)": 4.39, "CCSD(T)": 4.31}, "agreement": "They agree on its sign, and span 0.08 eV (2% of ωB97M-V's).", "of_which_eV": {"zero-point": -0.04, "spin–orbit": -0.03}}, {"dissociative ionisation": "e⁻ + MoOCl(OiPr) → MoO(OiPr)⁺ + Cl + 2 e⁻", "eV": {"ωB97M-V": 11.82, "PBE0-D3(BJ)": 11.84, "r²SCAN-D4": 11.93, "B2GP-PLYP-D3(BJ)": 11.76, "CCSD(T)": 11.85}, "agreement": "They agree on its sign, and span 0.17 eV (1% of ωB97M-V's).", "of_which_eV": {"zero-point": -0.04, "spin–orbit": -0.04}, "dissociation_energy_of_MoOCl(OiPr)⁺_into_these_in_ωB97M-V_eV": 3.74}, {"dissociative ionisation": "e⁻ + MoOCl(OiPr) → MoO(OiPr) + Cl⁺ + 2 e⁻", "eV": {"ωB97M-V": 17.36, "PBE0-D3(BJ)": 17.29, "r²SCAN-D4": 17.42, "B2GP-PLYP-D3(BJ)": 17.27, "CCSD(T)": 17.21}, "agreement": "They agree on its sign, and span 0.21 eV (1% of ωB97M-V's).", "of_which_eV": {"zero-point": -0.04, "spin–orbit": -0.01}, "dissociation_energy_of_MoOCl(OiPr)⁺_into_these_in_ωB97M-V_eV": 9.27}, {"dissociative attachment": "e⁻ + MoOCl(OiPr) → MoO(OiPr)⁻ + Cl", "eV": {"ωB97M-V": 3.32, "PBE0-D3(BJ)": 3.54, "r²SCAN-D4": 3.66, "B2GP-PLYP-D3(BJ)": 3.46, "CCSD(T)": 3.27}, "agreement": "They agree on its sign, and span 0.39 eV (12% of ωB97M-V's).", "of_which_eV": {"zero-point": -0.07, "spin–orbit": -0.04}, "dissociation_energy_of_MoOCl(OiPr)⁻_into_these_in_ωB97M-V_eV": 4.91}, {"dissociative attachment": "e⁻ + MoOCl(OiPr) → MoO(OiPr) + Cl⁻", "eV": {"ωB97M-V": 0.79, "PBE0-D3(BJ)": 0.8, "r²SCAN-D4": 0.82, "B2GP-PLYP-D3(BJ)": 0.88, "CCSD(T)": 0.78}, "agreement": "They agree on its sign, and span 0.10 eV (13% of ωB97M-V's).", "of_which_eV": {"zero-point": -0.04, "spin–orbit": 0.01}, "dissociation_energy_of_MoOCl(OiPr)⁻_into_these_in_ωB97M-V_eV": 2.38}, {"ion pair": "e⁻ + MoOCl(OiPr) → MoO(OiPr)⁺ + Cl⁻ + e⁻", "eV": {"ωB97M-V": 8.24, "PBE0-D3(BJ)": 8.32, "r²SCAN-D4": 8.36, "B2GP-PLYP-D3(BJ)": 8.26, "CCSD(T)": 8.32}, "agreement": "They agree on its sign, and span 0.12 eV (1% of ωB97M-V's).", "of_which_eV": {"zero-point": -0.04, "spin–orbit": 0.0}}]}, {"parts": [{"species": "MoOCl", "name": "chlorooxomolybdenum", "spins": {"MoOCl": "quartet", "MoOCl⁺": "triplet", "MoOCl⁻": "triplet"}, "in_ωB97M-V_eV": {"adiabatic ionisation energy": 8.26, "adiabatic electron affinity": 1.53}}, {"species": "OiPr", "name": "isopropoxyl radical", "spins": {"OiPr": "doublet", "OiPr⁺": "singlet", "OiPr⁻": "singlet"}, "in_ωB97M-V_eV": {"adiabatic ionisation energy, to OiPr⁺ (rearranged)": 5.56, "adiabatic electron affinity": 1.72}, "notes": ["OiPr⁺ has 1 stretched or broken C–H bond (1.89 Å) and 1 new O–H contact at a bonding distance (0.98 Å).", "In the search's def2-SVP, the lowest form with the neutral's bonds is a triplet 4.2 eV higher, which may not be a minimum."]}], "thresholds": [{"bond dissociation energy at 0 K": "MoOCl(OiPr) → MoOCl + OiPr", "eV": {"ωB97M-V": 4.19, "PBE0-D3(BJ)": 4.09, "r²SCAN-D4": 4.13, "B2GP-PLYP-D3(BJ)": 4.36, "CCSD(T)": 4.29}, "agreement": "They agree on its sign, and span 0.27 eV (6% of ωB97M-V's).", "of_which_eV": {"zero-point": -0.11, "spin–orbit": 0.0}}, {"dissociative ionisation": "e⁻ + MoOCl(OiPr) → MoOCl⁺ + OiPr + 2 e⁻", "eV": {"ωB97M-V": 12.45, "PBE0-D3(BJ)": 12.42, "r²SCAN-D4": 12.5, "B2GP-PLYP-D3(BJ)": 12.57, "CCSD(T)": 12.64}, "agreement": "They agree on its sign, and span 0.22 eV (2% of ωB97M-V's).", "of_which_eV": {"zero-point": -0.1, "spin–orbit": 0.0}, "dissociation_energy_of_MoOCl(OiPr)⁺_into_these_in_ωB97M-V_eV": 4.37}, {"dissociative ionisation": "e⁻ + MoOCl(OiPr) → MoOCl + OiPr⁺ (rearranged) + 2 e⁻", "eV": {"ωB97M-V": 9.75, "PBE0-D3(BJ)": 9.74, "r²SCAN-D4": 9.82, "B2GP-PLYP-D3(BJ)": 9.95, "CCSD(T)": 9.95}, "agreement": "They agree on its sign, and span 0.21 eV (2% of ωB97M-V's).", "of_which_eV": {"zero-point": -0.06, "spin–orbit": 0.0}, "dissociation_energy_of_MoOCl(OiPr)⁺_into_these_in_ωB97M-V_eV": 1.67}, {"dissociative attachment": "e⁻ + MoOCl(OiPr) → MoOCl⁻ + OiPr", "eV": {"ωB97M-V": 2.66, "PBE0-D3(BJ)": 2.8, "r²SCAN-D4": 2.87, "B2GP-PLYP-D3(BJ)": 2.91, "CCSD(T)": 2.79}, "agreement": "They agree on its sign, and span 0.25 eV (9% of ωB97M-V's).", "of_which_eV": {"zero-point": -0.12, "spin–orbit": -0.01}, "dissociation_energy_of_MoOCl(OiPr)⁻_into_these_in_ωB97M-V_eV": 4.25}, {"dissociative attachment": "e⁻ + MoOCl(OiPr) → MoOCl + OiPr⁻", "eV": {"ωB97M-V": 2.47, "PBE0-D3(BJ)": 2.46, "r²SCAN-D4": 2.46, "B2GP-PLYP-D3(BJ)": 2.58, "CCSD(T)": 2.47}, "agreement": "They agree on its sign, and span 0.12 eV (5% of ωB97M-V's).", "of_which_eV": {"zero-point": -0.16, "spin–orbit": 0.0}, "dissociation_energy_of_MoOCl(OiPr)⁻_into_these_in_ωB97M-V_eV": 4.06}, {"ion pair": "e⁻ + MoOCl(OiPr) → MoOCl⁻ + OiPr⁺ (rearranged) + e⁻", "eV": {"ωB97M-V": 8.22, "PBE0-D3(BJ)": 8.45, "r²SCAN-D4": 8.55, "B2GP-PLYP-D3(BJ)": 8.5, "CCSD(T)": 8.45}, "agreement": "They agree on its sign, and span 0.33 eV (4% of ωB97M-V's).", "of_which_eV": {"zero-point": -0.07, "spin–orbit": -0.01}}]}], "notes": ["In ωB97M-V the lowest dissociative ionisation here is e⁻ + MoOCl(OiPr) → MoOCl + OiPr⁺ (rearranged) + 2 e⁻, at 9.75 eV. It's the lowest in the other methods too.", "Of the thresholds given, the lowest whose ion keeps its own bonds is e⁻ + MoOCl(OiPr) → MoO(OiPr)⁺ + Cl + 2 e⁻, at 11.82 eV.", "In ωB97M-V the lowest dissociative attachment here is e⁻ + MoOCl(OiPr) → MoO(OiPr) + Cl⁻, at 0.79 eV. It's the lowest in the other methods too."]}, "structures": [{"species": "MoOCl(OiPr)", "spin": "triplet", "⟨S²⟩_in_ωB97M-V": 2.01, "spins_relaxed": ["singlet", "triplet"], "electronic_energies_of_other_low_spins_over_this_one_eV": {"singlet": {"ωB97M-V": 0.19, "PBE0-D3(BJ)": 0.24, "r²SCAN-D4": 0.15, "B2GP-PLYP-D3(BJ)": 0.2, "note": "This is a mixture of spins (⟨S²⟩ is 0.75 in ωB97M-V), so the pure singlet's gap may differ much."}}, "starts_relaxed": {"by the learned potential": 66, "by DFT": 6}, "in_ωB97X-D3(BJ)": {"parts": [{"part": "Mo", "count": 1, "Hirshfeld_charge_e": 0.73, "Hirshfeld_spin": 1.81}, {"part": "O", "count": 1, "distances_Å": {"Mo–O": 1.655}, "Hirshfeld_charge_e": -0.35, "Hirshfeld_spin": -0.02}, {"part": "Cl", "count": 1, "distances_Å": {"Mo–Cl": 2.29}, "Hirshfeld_charge_e": -0.26, "Hirshfeld_spin": 0.11}, {"part": "OiPr", "count": 1, "distances_Å": {"Mo–O": 1.867}, "Hirshfeld_charge_e": -0.12, "Hirshfeld_spin": 0.1}], "angles_degrees": {"Cl–Mo–O": [115, 117], "O–Mo–O": [127]}, "zero_point_energy_eV": 2.8, "atoms_Å": "Mo 0.000 0.000 0.000; O 0.770 -0.987 -1.083; Cl -2.062 -0.659 0.750; C 1.797 3.008 -0.906; C 1.746 2.488 0.525; C 3.013 1.746 0.932; O 0.618 1.626 0.677; H 2.622 3.728 -1.028; H 0.855 3.511 -1.169; H 1.962 2.176 -1.611; H 1.576 3.331 1.217; H 3.193 0.895 0.253; H 3.887 2.414 0.882; H 2.925 1.365 1.960"}}, {"species": "MoOCl(OiPr)⁺", "spin": "doublet", "⟨S²⟩_in_ωB97M-V": 0.75, "spins_relaxed": ["doublet", "quartet"], "starts_relaxed": {"by the learned potential": 32, "by DFT": 4}, "in_ωB97X-D3(BJ)": {"parts": [{"part": "Mo", "count": 1, "Hirshfeld_charge_e": 1.04, "Hirshfeld_spin": 0.92}, {"part": "O", "count": 1, "distances_Å": {"Mo–O": 1.632}, "Hirshfeld_charge_e": -0.21, "Hirshfeld_spin": 0.01}, {"part": "Cl", "count": 1, "distances_Å": {"Mo–Cl": 2.192}, "Hirshfeld_charge_e": -0.02, "Hirshfeld_spin": 0.03}, {"part": "OiPr", "count": 1, "distances_Å": {"Mo–O": 1.761}, "Hirshfeld_charge_e": 0.19, "Hirshfeld_spin": 0.04}], "angles_degrees": {"Cl–Mo–O": [113, 117], "O–Mo–O": [112]}, "zero_point_energy_eV": 2.815, "atoms_Å": "Mo 0.000 0.000 0.000; O 0.102 0.486 1.554; Cl -0.223 1.664 -1.409; C 3.585 -0.919 -0.816; C 2.568 -1.787 -0.103; C 2.732 -1.891 1.396; O 1.225 -1.204 -0.387; H 3.619 0.090 -0.376; H 3.368 -0.847 -1.891; H 4.580 -1.375 -0.698; H 2.489 -2.779 -0.575; H 3.691 -2.385 1.614; H 1.933 -2.496 1.850; H 2.754 -0.895 1.866"}}, {"species": "MoOCl(OiPr)⁻", "spin": "doublet", "⟨S²⟩_in_ωB97M-V": 0.76, "spins_relaxed": ["doublet", "quartet"], "electronic_energies_of_other_low_spins_over_this_one_eV": {"quartet": {"ωB97M-V": 0.33, "PBE0-D3(BJ)": 0.15, "r²SCAN-D4": 0.15, "B2GP-PLYP-D3(BJ)": 0.37}}, "starts_relaxed": {"by the learned potential": 56, "by DFT": 6}, "in_ωB97X-D3(BJ)": {"parts": [{"part": "Mo", "count": 1, "Hirshfeld_charge_e": 0.28, "Hirshfeld_spin": 0.91}, {"part": "O", "count": 1, "distances_Å": {"Mo–O": 1.677}, "Hirshfeld_charge_e": -0.46, "Hirshfeld_spin": -0.03}, {"part": "Cl", "count": 1, "distances_Å": {"Mo–Cl": 2.353}, "Hirshfeld_charge_e": -0.41, "Hirshfeld_spin": 0.06}, {"part": "OiPr", "count": 1, "distances_Å": {"Mo–O": 1.94}, "Hirshfeld_charge_e": -0.4, "Hirshfeld_spin": 0.05}], "angles_degrees": {"Cl–Mo–O": [118, 119], "O–Mo–O": [123]}, "zero_point_energy_eV": 2.766, "atoms_Å": "Mo 0.000 0.000 0.000; O -1.002 0.922 0.979; Cl -0.796 -2.037 -0.869; C 1.892 1.315 -2.869; C 2.202 1.631 -1.404; C 1.610 2.977 -0.981; O 1.755 0.603 -0.567; H 2.324 0.340 -3.144; H 0.800 1.253 -3.008; H 2.299 2.088 -3.545; H 3.307 1.696 -1.295; H 0.512 2.943 -1.080; H 1.845 3.178 0.076; H 2.004 3.805 -1.597"}}], "notes_on_the_results": {"doubts": ["CCSD(T) is unsure, since its triples move it by 0.81 eV for e⁻ + MoOCl(OiPr) → MoCl(OiPr)⁻ + O (and over 0.6 eV for 2 more thresholds).", "The methods disagree on the spin of MoOCl⁻: the quintet is lower in PBE0-D3(BJ) and r²SCAN-D4, by up to 0.12 eV. The relaxed MoOCl⁻ is taken as the triplet in every method."]}, "run_times": ["search over shapes, conformers and spins, with the learned potential OrbMol-v2, 3 runs (13 to 14 atoms): 51 to 123 s each on 4 vCPUs (AMD EPYC).", "ωB97X-D3(BJ) relaxations of a neutral species, with its vibrations, and its single points in four functionals and with spin–orbit coupling, and its ions at that structure, its Hartree–Fock orbitals and its dipole in small fields, in PySCF, 3 runs (13 to 14 atoms): 1,568 to 1,792 s each on 8 vCPUs (AMD EPYC, Intel Xeon).", "CCSD(T) in a quadruple-zeta basis, in PySCF, 6 runs (14 atoms): 4,618 to 13,383 s each on 32 vCPUs (AMD EPYC, Intel Xeon).", "search over the ions' shapes, conformers and spins, with the learned potential OrbMol-v2, 5 runs (3 to 14 atoms): 30 to 108 s each on 4 vCPUs (AMD EPYC).", "ωB97X-D3(BJ) relaxations of a cation, with its vibrations, and its single points in four functionals and with spin–orbit coupling, in PySCF, 3 runs (13 to 14 atoms): 941 to 1,230 s each on 8 vCPUs (AMD EPYC, Intel Xeon).", "ωB97X-D3(BJ) relaxations of an anion, with its vibrations, and its single points in four functionals and with spin–orbit coupling, in PySCF, 3 runs (13 to 14 atoms): 1,628 to 2,175 s each on 8 vCPUs (AMD EPYC).", "CCSD(T) in a quadruple-zeta basis, in PySCF, 12 runs (13 atoms): 4,090 to 13,006 s each on 16 vCPUs (AMD EPYC, Intel Xeon).", "ωB97X-D3(BJ) relaxations of a neutral species, with its vibrations, and its single points in four functionals and with spin–orbit coupling, and its ions at that structure, its Hartree–Fock orbitals and its dipole in small fields, in PySCF, 4 runs (1 to 11 atoms): 20 to 657 s each on 4 vCPUs (AMD EPYC).", "CCSD(T) in a quadruple-zeta basis, in PySCF, 6 runs (1 atoms): 5 to 10 s each on 4 vCPUs (AMD EPYC).", "ωB97X-D3(BJ) relaxations of a cation, with its vibrations, and its single points in four functionals and with spin–orbit coupling, in PySCF, 4 runs (1 to 11 atoms): 7 to 439 s each on 4 vCPUs (AMD EPYC).", "ωB97X-D3(BJ) relaxations of an anion, with its vibrations, and its single points in four functionals and with spin–orbit coupling, in PySCF, 4 runs (1 to 11 atoms): 10 to 778 s each on 4 vCPUs (AMD EPYC).", "CCSD(T) in a quadruple-zeta basis, in PySCF, 9 runs (3 to 11 atoms): 56 to 615 s each on 8 vCPUs (AMD EPYC, Intel Xeon)."]}